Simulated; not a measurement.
{"property": "how strain changes a hop's barrier", "host": "rock-salt MgO", "formula": "MgO", "defect": "an interstitial Na", "symbol": "Na_i", "method": "Plane-wave PAW DFT, in a supercell of 160 sites with one k-point away from Γ, Gaussian smearing of 0.01 eV and no symmetry, at 0 K and without vibrations, dispersion or spin–orbit coupling. The starts are the lowest form and the highest saddle of the lowest path for long-range travel that a search with elastic bands had found in r²SCAN, without strain and with an older build. r²SCAN relaxed the atoms to 0.005 eV/Å without strain, and to 0.01 at each strain of the series. The saddle, to twice those forces, came from a minimum-mode search that tested its curvature and order once but not its ends, and was mostly followed by relaxations across that mode and our own Newton steps along it. HSE06 and PBEsol each moved the atoms again, without strain. Each method has its own lattice and elastic constants, and its cutoff's middle is 570 eV in r²SCAN, 510 eV in HSE06 and 510 eV in PBEsol. Each relaxed cell was searched for lower electronic states. A strained one starts from the unstrained structure and magnetic order, so another form may come lower under strain. Dipoles come from the stress less the perfect supercell's, averaged over the defect's own symmetry. Charged formation energies have Kumagai and Oba's correction, with r²SCAN's static permittivity and its slope in the strain. Their dipoles take the band edge's own slope, in place of the program's estimated offset. A barrier is a plain difference of energies.", "known_error": "This kind missed its check against measurements. The main methods missed five measured migration volumes, all small, by 93% of their mean size on average. Only one was in a host with a gap, germanium, where r²SCAN has the right sign but over twice the size. No saddle's anisotropy was checked. A migration volume can depend on the supercell's size, mostly in oxides and Ge. In r²SCAN a larger supercell changed 13 of 77 migration volumes by over 10% and 0.5 Å³, with a median of 19% among those. Ten of them were among the 32 in oxides, and two among the five in Ge.", "definitions": "Strain and stress are positive in tension. The conventional cell's a lies along x and its b in the plane of x and y, and tensors are listed as xx, yy, zz, yz, xz and xy. The elastic dipole is minus the formation energy's slope in the strain, with the atoms' chemical potentials fixed. The relaxation volume is that energy's slope in the pressure, where 1 Å³ is 6.24 meV/GPa. It's the crystal's change of volume at a fixed number of sites. An atom's listed neighbours are only its nearest, and may leave out bonds that are over about a tenth longer. A charged defect's values depend on where its electrons go, and have the Fermi level tied to the valence band's top unless they name the conduction band. Where a strain splits either edge, dipoles and slopes take its mean. The barrier is the saddle's energy over the lowest form's, which needn't lie beside it, and leaves out the defect's formation. The migration dipole is the saddle's less the mean over the lowest form's orientations, and a positive migration volume means that pressure raises the barrier. Under biaxial strain the crystal is a film on the named plane with a free face, and under uniaxial stress a bar along the named direction with free sides, both by linear elasticity. Slopes are for the printed orientation under each equivalent plane or direction. The series takes at each sign the one that lowers the energy most, as if the defect could turn, and does so for the form and the saddle separately, so it gives the easiest copy of this hop, which needn't be enough for long-range travel. The barrier's slopes hold only while a strain splits the lowest form's orientations by less than kT.", "notes": ["Another form lay within 0.15 eV of the lowest, and could fall below it under strain.", "This charge needn't be the stable one at a given Fermi level."], "host_crystal": {"space_group": "Fm-3m", "a_b_c_Å": {"r²SCAN": [4.204, 4.204, 4.204], "HSE06": [4.202, 4.202, 4.202], "PBEsol": [4.215, 4.215, 4.215]}, "volume_per_atom_Å3": {"r²SCAN": 9.29, "HSE06": 9.27, "PBEsol": 9.36}, "bulk_modulus_GPa": {"r²SCAN": 167, "HSE06": 167, "PBEsol": 157}, "elastic_constants_in_r²SCAN_GPa": {"C11": 310, "C12": 95, "C44": 157}, "band_gap_eV": {"r²SCAN": 5.69, "HSE06": 6.55, "PBEsol": 4.62}, "gap_under_pressure_meV_per_GPa": {"r²SCAN": 61.2, "HSE06": 64.5, "PBEsol": 61.0}}, "lowest_form": {"charge": 1, "net_spin_μB": 0, "structure_in_r²SCAN": {"point_group_within_0.1_Å": "-43m", "in_words": "One Na lies between the sites, with 4 O at 1.96 Å and 4 Mg at 2.17 Å. The host's other largest moves are Mg by 0.35 Å, Mg by 0.35 Å, Mg by 0.35 Å and Mg by 0.35 Å.", "nearest_atoms_Å": ["Na 0.00 0.00 0.00", "O -1.13 1.13 1.13", "O -1.13 -1.13 -1.13", "O 1.13 1.13 -1.13", "O 1.13 -1.13 1.13", "Mg -1.25 1.25 -1.25", "Mg -1.25 -1.25 1.25", "Mg 1.25 1.25 1.25", "Mg 1.25 -1.25 -1.25"]}, "Bader_charges_and_volumes_in_r²SCAN": "Na +0.76 e and 5.4 Å³; the perfect host's Mg +1.74 e and 4.4 Å³; the perfect host's O -1.74 e and 14.1 Å³", "elastic_dipole_eV": {"r²SCAN": [21.1, 21.1, 21.1, 0.0, 0.0, 0.0], "HSE06": [21.1, 21.1, 21.1, 0.0, 0.0, 0.0], "PBEsol": [20.7, 20.7, 20.7, 0.0, 0.0, 0.0]}, "relaxation_volume_Å3": {"r²SCAN": 20.3, "HSE06": 20.3, "PBEsol": 21.0}, "relaxation_volume_with_the_Fermi_level_at_the_conduction_band_Å3": {"r²SCAN": 30.1, "HSE06": 30.6, "PBEsol": 30.8}}, "saddle": {"charge": 1, "net_spin_μB": 0, "structure_in_r²SCAN": {"point_group_within_0.1_Å": "mmm", "in_words": "One Na lies between the sites, with 2 O at 1.90 Å, 2 Mg at 2.06 Å, 4 O at 2.43 Å and 4 Mg at 2.61 Å. One Mg has 4 O at 1.87 to 2.02 Å, 1 Na at 2.06 Å and 1 Mg at 2.58 Å, and lies 0.58 Å from a site of Mg, which in the perfect crystal has 6 neighbours at a mean 2.10 Å. The host's other largest moves are Mg by 0.57 Å, O by 0.41 Å and O by 0.41 Å.", "nearest_atoms_Å": ["Mg 0.73 0.00 0.73", "Na -0.73 0.00 -0.73", "O 2.57 0.00 0.37", "O 0.35 0.00 2.56", "O -2.08 0.00 0.61", "O 0.62 0.00 -2.06", "O 0.32 1.93 0.32", "O 0.32 -1.93 0.32", "Mg -2.19 0.00 -2.18", "O -1.78 1.93 -1.77", "O -1.78 -1.93 -1.77", "Mg 2.56 0.00 2.55", "Mg -1.87 2.07 0.40", "Mg -1.87 -2.07 0.40", "Mg 0.40 2.07 -1.86", "Mg 0.40 -2.07 -1.86"]}, "Bader_charges_and_volumes_in_r²SCAN": "Na +0.78 e and 5.8 Å³; Mg +1.71 e and 4.4 Å³", "elastic_dipole_eV": {"r²SCAN": [32.4, 4.9, 32.4, 0.0, -1.9, 0.0], "HSE06": [32.3, 5.1, 32.3, 0.0, -1.8, 0.0], "PBEsol": [31.4, 5.1, 31.4, 0.0, -1.5, 0.0]}, "relaxation_volume_Å3": {"r²SCAN": 22.3, "HSE06": 22.3, "PBEsol": 23.0}, "relaxation_volume_with_the_Fermi_level_at_the_conduction_band_Å3": {"r²SCAN": 32.1, "HSE06": 32.6, "PBEsol": 32.8}}, "hop": {"largest_moves_between_its_ends": "Na by (0.0, -2.1, 0.0) Å", "barrier_eV": {"r²SCAN": 0.34, "HSE06": 0.31, "PBEsol": 0.31}, "migration_dipole_eV": {"r²SCAN": [11.3, -16.2, 11.3, 0.0, -1.9, 0.0], "HSE06": [11.2, -16.0, 11.2, 0.0, -1.8, 0.0], "PBEsol": [10.7, -15.6, 10.7, 0.0, -1.5, 0.0]}, "migration_volume_Å3": {"r²SCAN": 2.0, "HSE06": 2.0, "PBEsol": 2.0}, "slopes_of_the_barrier": {"meV_per_%_of_biaxial_strain": {"(0 0 1), (1 0 0)": {"r²SCAN": 118, "HSE06": 120, "PBEsol": 115}, "(0 1 0)": {"r²SCAN": -325, "HSE06": -326, "PBEsol": -311}}, "meV_per_%_of_strain_under_uniaxial_stress": {"[1 1 0], [1 -1 0], [0 1 1], [0 1 -1]": {"r²SCAN": 56, "HSE06": 57, "PBEsol": 54}, "[1 0 -1]": {"r²SCAN": -174, "HSE06": -174, "PBEsol": -162}, "[1 0 1]": {"r²SCAN": -134, "HSE06": -137, "PBEsol": -131}}}, "classical_rates_with_an_assumed_prefactor_of_1e13_per_s": {"at_400_°C": {"log10_of_hops_per_s": {"r²SCAN": 10.5, "HSE06": 10.7, "PBEsol": 10.7}, "factor_at_1_GPa_of_pressure": {"r²SCAN": 0.8, "HSE06": 0.8, "PBEsol": 0.81}, "range_of_the_methods_in_decades": 0.2}}}, "agreement_of_the_methods": "Each of the defect's volumes and slopes has 3 methods. Of the 10 that aren't close to zero, they agree on every sign, and their range is a median 4% of the largest size.", "series_in_r²SCAN": {"hydrostatic_pressure": {"volume_change_%": [-1.5, 0.0, 1.5], "pressure_GPa": [2.58, 0.0, -2.42], "lowest_form": {"mean_distance_from_Na_to_its_4_nearest_O_Å": [1.947, 1.957, 1.968]}, "saddle": {"mean_distance_from_Na_to_its_2_nearest_O_Å": [1.886, 1.897, 1.907]}, "barrier_eV": [0.37, 0.338, 0.307]}, "biaxial_strain_on_(0 0 1)_unless_another_is_named": {"strain_%": [-2.0, -1.0, 0.0, 1.0, 2.0], "stress_GPa": [-7.88, -3.7, 0.0, 3.26, 6.12], "volume_change_per_unit_strain": 1.39, "lowest_form": {"mean_distance_from_Na_to_its_4_nearest_O_Å": [1.956, 1.953, 1.957, 1.973, 1.994]}, "saddle": {"plane": ["(0 0 1)", "(0 0 1)", null, "(0 1 0)", "(0 1 0)"], "mean_distance_from_Na_to_its_2_nearest_O_Å": [1.887, 1.891, 1.897, 1.917, 1.937]}, "barrier_eV": [0.247, 0.269, 0.338, 0.085, null], "notes": ["Where the barrier is null for no other reason, the saddle's structure has come level with the lowest form or below it, so the hop has changed."]}, "uniaxial_stress_along_[1 1 0]_unless_another_is_named": {"strain_%": [-1.0, 0.0, 1.0], "stress_GPa": [-3.4, 0.0, 3.19], "volume_change_per_unit_strain": 0.66, "lowest_form": {"mean_distance_from_Na_to_its_4_nearest_O_Å": [1.954, 1.957, 1.963]}, "saddle": {"direction": ["[1 1 0]", null, "[1 0 -1]"], "mean_distance_from_Na_to_its_2_nearest_O_Å": [1.894, 1.897, 1.911]}, "barrier_eV": [0.295, 0.338, 0.183]}}, "run_times": ["r²SCAN relaxation and search for lower states of the perfect supercell, in the DFT code (160 atoms): 104 s on 8 vCPUs (AMD EPYC).", "r²SCAN relaxation and search for lower states, in the DFT code (161 atoms): 242 s on 8 vCPUs (Intel Xeon).", "r²SCAN relaxations and searches for lower states under strain of the perfect supercell, in the DFT code, 5 runs (160 atoms): 143 to 324 s each on 8 vCPUs (AMD EPYC).", "r²SCAN relaxations and searches for lower states under strain, in the DFT code (161 atoms): 1,763 s on 8 vCPUs (Intel Xeon).", "r²SCAN saddle search and search for lower states, in the DFT code (161 atoms): 931 s on 8 vCPUs (Intel Xeon).", "r²SCAN saddle searches and searches for lower states under strain, in the DFT code (161 atoms): 1,503 s on 8 vCPUs (Intel Xeon).", "HSE06 relaxation and search for lower states of the perfect supercell, in the DFT code (160 atoms): 27 s on one H100.", "HSE06 relaxation and search for lower states, in the DFT code (161 atoms): 23 s on one H200.", "HSE06 saddle search and search for lower states, in the DFT code (161 atoms): 26 s on one H200.", "PBEsol relaxation and search for lower states of the perfect supercell, in the DFT code (160 atoms): 60 s on 8 vCPUs (AMD EPYC).", "PBEsol relaxation and search for lower states, in the DFT code (161 atoms): 86 s on 8 vCPUs (AMD EPYC).", "PBEsol saddle search and search for lower states, in the DFT code (161 atoms): 85 s on 8 vCPUs (AMD EPYC)."]}